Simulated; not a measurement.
{"formula": "ZrCo", "space_group": "Pm-3m", "property": "magnetic order and moments", "units": {"net spin moment": "μB per formula unit", "spin moment of Zr": "μB", "spin moment of Co": "μB"}, "notes": ["An atom's calculated moment is the spin within a sphere whose radius is about 0.4 of its shortest bond. That isn't what is measured: in an ionic crystal it leaves out part of the ion's spin, a tenth in one test. So no difference from a measured moment is worked out.", "The measured volume is a single paper's, mostly at room temperature, and other papers' can differ from it by 1 or 2%.", "A ground state's magnetic order is among collinear orders.", "A ground state's net spin moment is of the spins alone.", "A ground state's spin moment of Zr is of the spin within an atomic sphere.", "A ground state's spin moment of Co is of the spin within an atomic sphere.", "A hybrid's magnetic order is among a few collinear orders from r²SCAN's search.", "The starting structure is a measured one from the Crystallography Open Database, with 2 atoms in the primitive cell.", "Each ground state has the lowest of a few collinear magnetic orders, which needn't be the real crystal's.", "A method without structure_from relaxed the crystal itself. Its time sums all of its runs on this crystal, with any search of magnetic orders. A method with structure_from starts from that ground state, whose runs its time leaves out, and so does one with relaxed_again_from, which then relaxes the crystal by its own method. Runs on elements and free atoms, which many crystals share, are mostly left out too. Machines differ, so like runs' times can differ severalfold. K-points are counted before symmetry."], "calculated": {"the local density approximation": [{"method": "LDA", "program": "our DFT code", "values": {"magnetic order": "none", "net spin moment": 0.0, "spin moment of Zr": 0.0, "spin moment of Co": 0.0}, "volume_above_measured_percent": -8.1, "vCPU_hours": 0.069, "longest_run": "Our DFT code, LDA single point (4 atoms, 1,024 k-points, spin-polarised, light settings): 17 s on 4 vCPUs (AMD EPYC)"}], "GGAs": [{"method": "AM05", "program": "VASP 6.6.1", "values": {"magnetic order": "none", "net spin moment": 0.0, "spin moment of Zr": 0.0, "spin moment of Co": 0.0}, "volume_above_measured_percent": -5.5}, {"method": "BLYP", "program": "our DFT code", "values": {"magnetic order": "ferromagnetic", "net spin moment": 0.93, "spin moment of Zr": 0.05, "spin moment of Co": 1.06}, "volume_above_measured_percent": 3.8, "vCPU_hours": 0.14, "longest_run": "Our DFT code, BLYP relaxation (2 atoms, 6,912 k-points, spin-polarised, 4 steps): 20 s on 4 vCPUs (AMD EPYC)"}, {"method": "PBE", "program": "VASP 6.6.1", "qualified_as": {"magnetic order": "undecided", "net spin moment": "in its own antiferromagnetic order"}, "values": {"magnetic order": "antiferromagnetic", "net spin moment": 0.0, "spin moment of Zr": 0.08, "spin moment of Co": 1.03}, "volume_above_measured_percent": 0.1}, {"method": "PBE", "program": "our DFT code", "qualified_as": {"magnetic order": "undecided", "net spin moment": "in its own antiferromagnetic order"}, "values": {"magnetic order": "antiferromagnetic", "net spin moment": 0.0, "spin moment of Zr": 0.08, "spin moment of Co": 1.03}, "volume_above_measured_percent": 0.1, "vCPU_hours": 0.33, "longest_run": "Our DFT code, PBE relaxation (8 atoms, 256 k-points, spin-polarised, 7 steps): 56 s on 4 vCPUs (AMD EPYC)"}, {"method": "PBEsol", "program": "our DFT code", "qualified_as": {"magnetic order": "undecided"}, "values": {"magnetic order": "ferromagnetic", "net spin moment": 0.25, "spin moment of Zr": 0.02, "spin moment of Co": 0.3}, "volume_above_measured_percent": -5.3, "vCPU_hours": 0.45, "longest_run": "Our DFT code, PBEsol single point (4 atoms, 1,024 k-points, spin-polarised, light settings): 78 s on 4 vCPUs (AMD EPYC)"}, {"method": "PBEsol", "program": "VASP 6.6.1", "values": {"magnetic order": "none", "net spin moment": 0.0, "spin moment of Zr": 0.0, "spin moment of Co": 0.0}, "volume_above_measured_percent": -4.9}, {"method": "revPBE", "program": "our DFT code", "qualified_as": {"magnetic order": "undecided"}, "values": {"magnetic order": "ferromagnetic", "net spin moment": 0.95, "spin moment of Zr": 0.08, "spin moment of Co": 1.14}, "volume_above_measured_percent": 2.1, "vCPU_hours": 0.36, "longest_run": "Our DFT code, revPBE relaxation (8 atoms, 256 k-points, spin-polarised, 9 steps): 69 s on 4 vCPUs (AMD EPYC)"}, {"method": "RPBE", "program": "our DFT code", "qualified_as": {"magnetic order": "undecided"}, "values": {"magnetic order": "ferromagnetic", "net spin moment": 0.96, "spin moment of Zr": 0.09, "spin moment of Co": 1.17}, "volume_above_measured_percent": 2.8, "vCPU_hours": 0.27, "longest_run": "Our DFT code, RPBE relaxation (8 atoms, 256 k-points, spin-polarised, 9 steps): 72 s on 4 vCPUs (AMD EPYC)"}], "GGAs with dispersion forces": [{"method": "BEEF-vdW", "program": "VASP 6.6.1", "qualified_as": {"magnetic order": "undecided"}, "values": {"magnetic order": "ferromagnetic", "net spin moment": 0.95, "spin moment of Zr": 0.09, "spin moment of Co": 1.17}, "volume_above_measured_percent": 1.4}, {"method": "optB86b-vdW", "program": "VASP 6.6.1", "qualified_as": {"magnetic order": "undecided"}, "values": {"magnetic order": "ferromagnetic", "net spin moment": 0.76, "spin moment of Zr": 0.04, "spin moment of Co": 0.85}, "volume_above_measured_percent": -2.7}, {"method": "PBE+D3", "program": "our DFT code", "qualified_as": {"magnetic order": "undecided", "net spin moment": "in its own antiferromagnetic order"}, "values": {"magnetic order": "antiferromagnetic", "net spin moment": 0.0, "spin moment of Zr": 0.06, "spin moment of Co": 0.95}, "volume_above_measured_percent": -3.5, "vCPU_hours": 0.6, "longest_run": "Our DFT code, PBE+D3 relaxation (8 atoms, 288 k-points, spin-polarised, 7 steps): 67 s on 4 vCPUs (AMD EPYC)"}, {"method": "rev-vdW-DF2", "program": "VASP 6.6.1", "qualified_as": {"magnetic order": "undecided", "net spin moment": "in its own antiferromagnetic order"}, "values": {"magnetic order": "antiferromagnetic", "net spin moment": 0.0, "spin moment of Zr": 0.0, "spin moment of Co": 0.58}, "volume_above_measured_percent": -2.9}, {"method": "revPBE+D3", "program": "our DFT code", "qualified_as": {"magnetic order": "undecided", "net spin moment": "in its own antiferromagnetic order"}, "values": {"magnetic order": "antiferromagnetic", "net spin moment": 0.0, "spin moment of Zr": 0.06, "spin moment of Co": 0.97}, "volume_above_measured_percent": -4.7, "vCPU_hours": 0.53, "longest_run": "Our DFT code, revPBE+D3 relaxation (8 atoms, 288 k-points, spin-polarised, 5 steps): 52 s on 4 vCPUs (AMD EPYC)"}, {"method": "rVV10", "program": "VASP 6.6.1", "qualified_as": {"magnetic order": "undecided"}, "values": {"magnetic order": "antiferromagnetic", "spin moment of Zr": 0.07, "spin moment of Co": 1.03}, "volume_above_measured_percent": 1.6, "notes_on_the_results": {"notes": ["The final run of parallel spins lost their moments, which were too firm in the other runs for the k-points to explain that. So it probably went astray, unless those moments are under 0.5 μB, as weak ones can come and go."]}}, {"method": "vdW-DF-cx", "program": "VASP 6.6.1", "values": {"magnetic order": "none", "net spin moment": 0.0, "spin moment of Zr": 0.0, "spin moment of Co": 0.0}, "volume_above_measured_percent": -4.9}, {"method": "vdW-DF2", "program": "VASP 6.6.1", "qualified_as": {"magnetic order": "undecided", "net spin moment": "in its own antiferromagnetic order"}, "values": {"magnetic order": "antiferromagnetic", "net spin moment": 0.0, "spin moment of Zr": 0.08, "spin moment of Co": 1.07}, "volume_above_measured_percent": 6.3, "notes_on_the_results": {"notes": ["The final run of parallel spins lost their moments, which were too firm in the other runs for the k-points to explain that. So it probably went astray, unless those moments are under 0.5 μB, as weak ones can come and go."]}}, {"method": "vdW-DF3-opt2", "program": "VASP 6.6.1", "qualified_as": {"magnetic order": "undecided", "net spin moment": "in its own antiferromagnetic order"}, "values": {"magnetic order": "antiferromagnetic", "net spin moment": 0.0, "spin moment of Zr": 0.0, "spin moment of Co": 0.52}, "volume_above_measured_percent": -3.4}], "meta-GGAs": [{"method": "LAK", "program": "VASP 6.6.1", "values": {"magnetic order": "ferromagnetic", "net spin moment": 0.95, "spin moment of Zr": 0.36, "spin moment of Co": 1.74}, "volume_above_measured_percent": 8.5}, {"method": "MS2", "program": "VASP 6.6.1", "notes": ["In our tests on magnetic metals, MS2's runs in VASP on one structure settled in states up to 0.17 eV per atom apart."], "values": {"magnetic order": "ferromagnetic", "net spin moment": 1.04, "spin moment of Zr": 0.15, "spin moment of Co": 1.38}, "volume_above_measured_percent": 0.3}, {"method": "revTPSS", "program": "VASP 6.6.1", "values": {"magnetic order": "ferromagnetic", "net spin moment": 0.97, "spin moment of Zr": 0.07, "spin moment of Co": 1.15}, "volume_above_measured_percent": -2.4}, {"method": "r²SCAN", "program": "our DFT code", "notes": ["In our tests r²SCAN made most magnetic metals' net moments too large, a few by over half. A weak moment can be several times too large, and even a large one may not be real."], "values": {"magnetic order": "ferromagnetic", "net spin moment": 0.99, "spin moment of Zr": 0.22, "spin moment of Co": 1.5}, "volume_above_measured_percent": 1.4, "vCPU_hours": 0.85, "longest_run": "Our DFT code, r²SCAN relaxation (4 atoms, 3,150 k-points, spin-polarised, 5 steps): 84 s on 16 vCPUs (Intel Xeon)"}, {"method": "r²SCAN", "program": "VASP 6.6.1", "notes": ["In our tests r²SCAN made most magnetic metals' net moments too large, a few by over half. A weak moment can be several times too large, and even a large one may not be real."], "values": {"magnetic order": "ferromagnetic", "net spin moment": 0.97, "spin moment of Zr": 0.23, "spin moment of Co": 1.5}, "volume_above_measured_percent": 1.5}, {"method": "r²SCAN+D3", "program": "our DFT code", "notes": ["In our tests, without D3, r²SCAN made most magnetic metals' net moments too large, a few by over half. A weak moment can be several times too large, and even a large one may not be real."], "values": {"magnetic order": "ferromagnetic", "net spin moment": 0.99, "spin moment of Zr": 0.2, "spin moment of Co": 1.47}, "volume_above_measured_percent": -0.3, "vCPU_hours": 0.45, "longest_run": "Our DFT code, r²SCAN+D3 relaxation (2 atoms, 6,912 k-points, spin-polarised, 4 steps): 34 s on 4 vCPUs (AMD EPYC)"}, {"method": "r²SCAN+D4", "program": "our DFT code", "notes": ["In our tests, without D4, r²SCAN made most magnetic metals' net moments too large, a few by over half. A weak moment can be several times too large, and even a large one may not be real."], "values": {"magnetic order": "ferromagnetic", "net spin moment": 0.99, "spin moment of Zr": 0.21, "spin moment of Co": 1.49}, "volume_above_measured_percent": 0.8, "vCPU_hours": 0.48, "longest_run": "Our DFT code, r²SCAN+D4 relaxation (2 atoms, 6,912 k-points, spin-polarised, 4 steps): 29 s on 4 vCPUs (AMD EPYC)"}, {"method": "r²SCAN+rVV10", "program": "our DFT code", "notes": ["In our tests, without rVV10, r²SCAN made most magnetic metals' net moments too large, a few by over half. A weak moment can be several times too large, and even a large one may not be real."], "values": {"magnetic order": "ferromagnetic", "net spin moment": 0.99, "spin moment of Zr": 0.21, "spin moment of Co": 1.48}, "volume_above_measured_percent": 0.4, "vCPU_hours": 0.5, "longest_run": "Our DFT code, r²SCAN+rVV10 relaxation (2 atoms, 2,916 k-points, spin-polarised, 5 steps): 28 s on 4 vCPUs (AMD EPYC)"}], "hybrid functionals": [{"method": "B3LYP", "program": "our DFT code", "qualified_as": {"magnetic order": "undecided"}, "notes": ["In a magnetic alloy or element, B3LYP has several states of the d orbitals, and one of lower symmetry may lie below this one. In our tests in HSE06 one did in four of eight such metals, by 0.04 to 0.21 eV per atom. Opposed spins can themselves lower the symmetry and reach such a state, so the difference between the two orders may be off by as much."], "values": {"magnetic order": "ferromagnetic", "net spin moment": 1.02, "spin moment of Zr": 0.32, "spin moment of Co": 1.69}, "volume_above_measured_percent": 6.3, "vCPU_hours": 23, "longest_run": "Our DFT code, B3LYP relaxation (8 atoms, 432 k-points, spin-polarised, 6 steps): 24 min on 32 vCPUs (Intel Xeon)"}, {"method": "HSE06", "program": "our DFT code", "qualified_as": {"magnetic order": "undecided"}, "notes": ["In a magnetic alloy or element, HSE06 has several states of the d orbitals, and one of lower symmetry may lie below this one. In our tests in HSE06 one did in four of eight such metals, by 0.04 to 0.21 eV per atom. Opposed spins can themselves lower the symmetry and reach such a state, so the difference between the two orders may be off by as much."], "values": {"magnetic order": "ferromagnetic", "net spin moment": 0.99, "spin moment of Zr": 0.38, "spin moment of Co": 1.81}, "volume_above_measured_percent": 4.6, "vCPU_hours": 22, "longest_run": "Our DFT code, HSE06 relaxation (8 atoms, 432 k-points, spin-polarised, 7 steps): 22 min on 32 vCPUs (Intel Xeon)"}, {"method": "HSE06+D3", "program": "our DFT code", "qualified_as": {"magnetic order": "undecided"}, "notes": ["In a magnetic alloy or element, HSE06+D3 has several states of the d orbitals, and one of lower symmetry may lie below this one. In our tests in HSE06 one did in four of eight such metals, by 0.04 to 0.21 eV per atom. Opposed spins can themselves lower the symmetry and reach such a state, so the difference between the two orders may be off by as much."], "values": {"magnetic order": "ferromagnetic", "net spin moment": 0.99, "spin moment of Zr": 0.34, "spin moment of Co": 1.75}, "volume_above_measured_percent": -0.6, "vCPU_hours": 14, "longest_run": "Our DFT code, HSE06+D3 relaxation (8 atoms, 432 k-points, spin-polarised, 6 steps): 12 min on 32 vCPUs (AMD EPYC)"}, {"method": "HSEsol", "program": "our DFT code", "qualified_as": {"magnetic order": "undecided"}, "notes": ["In a magnetic alloy or element, HSEsol has several states of the d orbitals, and one of lower symmetry may lie below this one. In our tests in HSE06 one did in four of eight such metals, by 0.04 to 0.21 eV per atom. Opposed spins can themselves lower the symmetry and reach such a state, so the difference between the two orders may be off by as much."], "values": {"magnetic order": "ferromagnetic", "net spin moment": 1.0, "spin moment of Zr": 0.34, "spin moment of Co": 1.75}, "volume_above_measured_percent": 1.1, "vCPU_hours": 13, "longest_run": "Our DFT code, HSEsol relaxation (8 atoms, 432 k-points, spin-polarised, 4 steps): 10 min on 32 vCPUs (Intel Xeon)"}, {"method": "PBE0", "program": "our DFT code", "notes": ["In a magnetic alloy or element, PBE0 has several states of the d orbitals, and one of lower symmetry may lie below this one. In our tests in HSE06 one did in four of eight such metals, by 0.04 to 0.21 eV per atom. Opposed spins can themselves lower the symmetry and reach such a state, so the difference between the two orders may be off by as much."], "values": {"magnetic order": "ferromagnetic", "net spin moment": 0.98, "spin moment of Zr": 0.38, "spin moment of Co": 1.81}, "volume_above_measured_percent": 4.7, "vCPU_hours": 24, "longest_run": "Our DFT code, PBE0 relaxation (8 atoms, 432 k-points, spin-polarised, 6 steps): 20 min on 32 vCPUs (Intel Xeon)"}, {"method": "r²SCAN0", "program": "our DFT code", "notes": ["In a magnetic alloy or element, r²SCAN0 has several states of the d orbitals, and one of lower symmetry may lie below this one. In our tests in HSE06 one did in four of eight such metals, by 0.04 to 0.21 eV per atom. Opposed spins can themselves lower the symmetry and reach such a state, so the difference between the two orders may be off by as much."], "values": {"magnetic order": "ferromagnetic", "net spin moment": 0.96, "spin moment of Zr": 0.42, "spin moment of Co": 1.89}, "volume_above_measured_percent": 5.7, "vCPU_hours": 26, "longest_run": "Our DFT code, r²SCAN0 relaxation (8 atoms, 432 k-points, spin-polarised, 7 steps): 24 min on 32 vCPUs (Intel Xeon)"}, {"method": "r²SCANh", "program": "our DFT code", "qualified_as": {"magnetic order": "undecided"}, "notes": ["In a magnetic alloy or element, r²SCANh has several states of the d orbitals, and one of lower symmetry may lie below this one. In our tests in HSE06 one did in four of eight such metals, by 0.04 to 0.21 eV per atom. Opposed spins can themselves lower the symmetry and reach such a state, so the difference between the two orders may be off by as much."], "values": {"magnetic order": "ferromagnetic", "net spin moment": 0.98, "spin moment of Zr": 0.34, "spin moment of Co": 1.73}, "volume_above_measured_percent": 3.5, "vCPU_hours": 14, "longest_run": "Our DFT code, r²SCANh relaxation (8 atoms, 432 k-points, spin-polarised, 6 steps): 15 min on 32 vCPUs (Intel Xeon)"}]}, "without_a_value": [{"methods": ["PBE+U in our DFT code"], "why": "Our set-up doesn't run it: PBE+U's Hubbard U and elements' energies were fitted to oxides, and don't hold in an alloy."}, {"methods": ["SCAN in VASP"], "why": "Our set-up doesn't run it."}, {"methods": ["r²SCAN-L in VASP", "OFR2 in VASP"], "why": "It gave no result. The electrons did not reach self-consistency."}]}